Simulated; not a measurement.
{"formula": "CaCrO4", "space_group": "I4_1/amd", "property": "point defect", "of": {"defect": "interstitial Ca"}, "method": {"name": "r²SCAN supercell at one k-point, searched from several starting structures in PBEsol, relaxed in VASP, given its energies by single points in our DFT code, corrected for its size, and set against HSE06's band edges", "program": "VASP 6.6.1 for the supercells' structures, with our DFT code for their energies, our DFT code for the band edges and the permittivity, and pydefect 0.10.1 for the correction", "known_error": "This sort of defect wasn't checked systematically, but donors' levels deeper than 0.1 eV were 0.4 eV from measured ones on average, and anion vacancies' 0.6 eV; formation energies were 0.5 eV off for Schottky and Frenkel pairs, nearly all in halides, and a like calculation of neutral oxygen vacancies was 0.8 eV off. All those tests but the oxygen vacancies' had VASP's energies for the supercells, and not our DFT code's. The cells weren't relaxed again in our DFT code, which would usually change the energies only slightly. A capture's relaxation and emission peak are more sensitive to that."}, "notes": ["Charges from +2 to 0 were calculated, in a supercell of 48 atoms whose images lie 9.6 Å apart. There, at one mean-value k-point, away from Γ, VASP relaxed seven defect structures with PBEsol, and then, with r²SCAN, the best at each charge that the defect held. A relaxation stops, often at its first step in the second functional, once it is predicted to gain under 4 meV more in the first or 8 meV in the second, and that gain is counted. One that runs out of steps may have up to 50 meV left. The size correction (after Kumagai and Oba) uses a static permittivity of 7.0 to 9.9 by axis.", "The remaining notes are on the crystal's structure and ground state.", "In a chromate or an alkali metal's vanadate, the gap in r²SCAN can be too wide, as four were by 15 to 23% in our tests."], "caution": "Some of these results are doubtful; see the notes after them.", "values": {"host_band_gap_eV": 3.69, "stable_charges": [2, 1, 0], "further_charges_may_be_stable": true, "transition_levels": [{"charges": "+2/+1", "above_valence_band_eV": 2.51, "below_conduction_band_eV": 1.19}, {"charges": "+1/0", "above_valence_band_eV": 3.14, "below_conduction_band_eV": 0.55}], "formation_energy_with_fermi_level_at_valence_band_top_eV": {"+2": -3.56, "+1": -1.05, "0": 2.1}, "formation_energy_with_fermi_level_in_mid_gap_eV": 0.14, "growth_for_these_energies": {"favours_the_defect": "most", "chemical_potentials_from_elements_at_0_K_eV": {"Ca": -4.83}, "in_equilibrium_with": ["solid Ca₅Cr₃O₁₂ from the Materials Project"]}, "opposite_growth": {"chemical_potentials_from_elements_at_0_K_eV": {"Ca": -6.34}, "in_equilibrium_with": ["O₂ gas at 1000 K and 1 bar", "solid Cr₂O₃ from the Materials Project"], "adds_to_formation_energy_eV": 1.5}, "unpaired_electrons": {"+2": 0, "+1": 1, "0": 2}, "capture_of_a_carrier": {"charge_before": 1, "captures": "hole", "zero_phonon_line_eV": 2.51, "relaxation_energy_eV": 0.45, "mean_phonon_energy_meV": 85, "huang_rhys_factor": null, "classical_barrier_to_nonradiative_capture_eV": null, "emission_peak_if_radiative_eV": 2.05, "emission_width_at_300_K_eV": 0.48}}, "structure": {"origin_choice": 2, "cell": {"a": 7.23, "c": 6.254}, "sites": [["Ca", "4a", 0, 0.75, 0.125], ["Cr", "4b", 0, 0.25, 0.375], ["O", "16h", 0, 0.0702, 0.2154]], "relaxed_in": "r²SCAN", "starting_structure": "a measured one from the Crystallography Open Database"}, "ground_state": {"method": "r²SCAN", "program": "our DFT code", "energy_above_hull_meV_per_atom": 0, "magnetic_order": "none"}, "notes_on_the_results": {"notes": ["Aligned by the mean electrostatic potential, HSE06's valence-band top lies 0.67 eV below r²SCAN's, and its conduction-band bottom 0.45 eV above r²SCAN's, whose gap is 2.58 eV with the supercell's settings. Unless it is said below, a deep level stays put while those edges move, so its depth changes by that edge's shift.", "The formation energies and levels are from single points in our DFT code with r²SCAN, at the same k-point, on the structures that VASP relaxed: the perfect cell's and the defect's at charges of +2, +1 and 0. The elements' energies are our DFT code's too, as the chemical potentials are. The structures, the spins, the orbitals that decide which states count and the relaxation that follows a capture are VASP's. So are r²SCAN's own gap and band edges above, and the energy by which the perfect crystal traps a carrier, which therefore compares only roughly with the energies here.", "At a charge of +2, it has 6 O at 2.22 to 2.38 Å. At a charge of +1, with one unpaired electron and 60% of the atoms' spin on two Cr, it has 6 O at 2.21 to 2.36 Å. At a charge of 0, with two unpaired electrons and 63% of the atoms' spin on two Cr, it has 6 O at 2.19 to 2.35 Å.", "From its element at 0 K, whatever else that would form, it costs 4.83 eV less.", "At a charge of +1 the defect can capture a hole from the valence-band top, which frees 2.51 eV. The atoms then move, by 0.7 amu^½ Å in mass-weighted distance, and give 0.45 eV to phonons, so the emission peaks at 2.05 eV. Of that relaxation, 0.32 eV is the correction for the cell's size, mostly for the ions' polarisation beyond it. The motion and its forces are only those within the cell. By the forces that set off that motion, the phonons' mean energy is 85 meV. That makes the band 0.46 eV wide at half its height in the cold, and 0.48 eV at 300 K. The classical barrier to capture and the Huang–Rhys factor are too sensitive to the small forces that were left on the initial structure to be given. Any error in HSE06's gap passes into these energies. Stiff modes rule the phonons' mean energy, so a Huang–Rhys factor made from it would be a lower bound. The hole is taken from its band's edge, though by this method it first traps itself in this crystal, by 0.40 eV, which would lower the zero-phonon line by as much. In our tests in GaN, this method's emission peaks were 0.15 to 0.9 eV too low.", "No run was made at a negative charge, since the search stops where PBEsol shows no level of the defect's own for more electrons, so such a state isn't ruled out.", "O₂ is taken as no richer than at 1000 K and 1 bar, and all else is at 0 K. With the Fermi level less than 1.78 eV above the valence-band top its energy is below zero, so it would form until it had pushed the Fermi level back.", "The size correction reaches 1.6 eV, so the energy at a charge of +2 is less sure. Each charge's spin was chosen at a k-point that splits degenerate levels, and in PBEsol unless another came close there, so a higher one may be the true one. Only its likeliest places were calculated, so a lower one may have been missed. Only the nearest neighbours are listed, so longer bonds may be left out. In such a compound of Cr, HSE06's gap may be too wide as well as too narrow, and the levels' depths err with it. The edges' error also passes into the formation energies of charged states, and of those with a shallow or localised carrier."]}, "run_times": {"this_property": ["Our DFT code, r²SCAN single point (12 atoms, 4×4×4 k-mesh): 8 s on 4 vCPUs (Intel Xeon Platinum 8488C).", "Our DFT code, HSE06 single point (12 atoms, 4×4×4 k-mesh): 18 s on 16 vCPUs (Intel Xeon).", "Our DFT code, r²SCAN single point with band energies (12 atoms, 5×5×5 k-mesh, bands at 4 k-points): 8 s on 4 vCPUs (Intel Xeon).", "Our DFT code, r²SCAN DFPT Γ-point phonons, permittivity and Born charges with their ground state (12 atoms, 5×5×5 k-mesh, further k-points of its own for the field's response): 21 s on 16 vCPUs (AMD EPYC).", "pydefect, finite-size charge corrections, 8 runs: 2 s each on 4 vCPUs, summing to 16 s.", "Our DFT code, r²SCAN single point, 4 runs (1 k-point): from 34 s (49 atoms, charged cell) to 91 s (49 atoms, spin-polarised, charged cell) on 4 vCPUs (Intel Xeon), summing to 3.9 min.", "Its runs, timed or not, include those on the perfect crystal, and any on an element, but not those behind its hull of competing phases."]}}